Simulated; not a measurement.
{"material": "SrSnO₃/PbSnO₃ on PbSnO₃(001)", "family": "junctions of perovskite oxides", "design": {"substrate": "PbSnO3", "face": "001", "first": "SrSnO3", "second": "PbSnO3"}, "junction": "SrSnO₃/PbSnO₃ on PbSnO₃(001)", "structure": "perovskite", "substrate": "PbSnO₃", "face": "(001)", "method": {"program": "dft", "version": "0.2.0 for most permittivities and relaxations of superlattices", "settings": "PAW at 520 eV. Each layer is relaxed in r²SCAN as a strained bulk crystal. Its band edges are those of a dielectric-dependent hybrid, which is PBE0 with its share of exact exchange set once to the inverse of the layer's electronic permittivity in r²SCAN. r²SCAN adds the shifts from a finer k-mesh and from spin–orbit coupling. The potentials at the atoms of an r²SCAN superlattice line up the two layers, whose middles are held while the interfaces relax, and the barriers are the mean of its two interfaces'."}, "check_against_measurements": {"summary": "The barrier for holes was compared with five measured junctions (Schafranek et al., 2011; Treske et al., 2015; Baniecki et al., 2017; Kim et al., 2019; Hoffmann et al., 2026), which are too few for a verdict. Two of the five are photoemission values that their authors think 0.3 and 0.4 eV too small, and two more junctions were left out since laboratories disagree. Its mean error was 0.58 eV in a value, more than the measured values' mean size of 0.34 eV, and 0.43 eV in a change between two junctions, which beats predicting no change (0.73 eV) only through one of the five. Two barriers calculated as 1.1 eV were measured as 0.16 and 0.30 eV, and one calculated as −0.54 eV as 0.15 eV. HSE06, which hadn't been chosen beforehand, did better on the same five, with 0.37 eV in a value and 0.16 eV in a change. The barrier for electrons did worse than predicting no change, with a mean error of 1.2 eV on six junctions, whose values were derived from valence offsets and gaps, or from tunnelling fits that their authors call underestimates (Kim et al., 2017 and 2019; Cho et al., 2021). Alloys and the gaps are unchecked.", "properties": {"barrier for holes": {"bar": "missed, with too few cases, an error in a change of 0.43 eV, against a bar of 0.35 and 0.73 for predicting no change, and an error in a value of 0.58 eV, against a bar of 0.17", "least_change_taken_as_resolved": "0.75 eV"}}, "failed": {"barrier for electrons": "an error in a change of 0.83 eV, against a bar of 0.13 and 0.27 for predicting no change"}}, "warnings": "An alloy is one small ordered cell, the interfaces are undoped, and the atoms don't vibrate. Whether a layer could be grown, or would relax its strain, separate or take another structure, is untested. Each bulk layer keeps a centre of inversion, so a ferroelectric is calculated unpolarised. The superlattice's free planes can polarise. In five junctions with a titanate, barring their moves in the plane changed the r²SCAN line-up by up to 0.05 eV. Relaxed in the DFT code's r²SCAN, eleven alloys' lattice constants lay from 0.1% below to 0.8% above the interpolated ones, so an alloy's strains can be out by that much. Two B cations in equal amounts are in rock-salt order, whose gap may be far from a random alloy's. The layers share an AO plane at one interface and a BO₂ plane at the other, and the barriers are the mean of the two. Those planes leave no charge even where the cations' valences differ, so any electron gas is left out.", "definitions": "The barrier for electrons is the second layer's conduction edge less the first's, and that for holes is the first's valence edge less the second's. Of the four methods, the last is the result, and the only one that the check against measurements speaks of. The substrate only sets the lattice in the plane. Strain is positive under tension, against a lattice that in an alloy is interpolated linearly between calculated ones.", "barriers_from_the_first_layer_into_the_second_eV": {"r²SCAN": {"electrons": 0.212, "holes": -0.567}, "HSE06": {"electrons": 0.255, "holes": -0.827}, "dielectric-dependent hybrid": {"electrons": 0.059, "holes": -1.21}, "that hybrid with spin–orbit coupling": {"electrons": 0.023, "holes": -1.197}}, "calculated_alignment": "between straddling and staggered, as one barrier is under 0.1 eV", "layers": [{"material": "SrSnO₃", "is_an_ordered_model_of_an_alloy": false, "strains_along_the_cell_vectors_in_the_plane_percent": [0.63, 0.63], "principal_strains_in_the_plane_percent": [0.63, 0.63], "strain_along_the_growth_percent": -0.54, "mean_bonds_A": {"Sn–O": 2.065}, "mean_B_O_B_angles_degrees": {"in the plane": 158.8, "across the plane": 157.2}, "electronic_permittivity_r2scan": 4.0, "share_of_exact_exchange": 0.25, "orbitals_of_the_edges_r2scan": {"valence": {"O 2p": 0.992, "Sr 4p": 0.006}, "conduction": {"O 2s": 0.233, "O 2p": 0.215, "Sn 5s": 0.454, "Sr 4s": 0.007, "Sr 5s": 0.091}}, "gap_eV": {"r²SCAN": 2.546, "HSE06": 3.45, "dielectric-dependent hybrid": 4.173, "that hybrid with spin–orbit coupling": 4.177}, "structure_before_relaxing_A": {"symbols": ["O", "O", "O", "O", "O", "O", "O", "O", "O", "O", "O", "O", "Sn", "Sn", "Sn", "Sn", "Sr", "Sr", "Sr", "Sr"], "cell": [[5.759, 0.0, 0.0], [0.0, 5.759, 0.0], [0.0, 0.0, 8.063604]], "positions": [[1.295775, 1.583725, -0.201579], [4.175275, 1.295775, 0.201579], [1.583725, 4.463225, -0.201579], [4.463225, 4.175275, 0.201579], [0.287966, 0.0, 2.015901], [2.591534, 2.8795, 2.015901], [1.295775, 1.583725, 4.233381], [4.175275, 1.295775, 3.830223], [1.583725, 4.463225, 4.233381], [4.463225, 4.175275, 3.830223], [-0.287966, 0.0, 6.047703], [3.167466, 2.8795, 6.047703], [0.0, 0.0, 0.0], [2.8795, 2.8795, 0.0], [0.0, 0.0, 4.031802], [2.8795, 2.8795, 4.031802], [2.8795, 0.0, 2.015901], [0.0, 2.8795, 2.015901], [2.8795, 0.0, 6.047703], [0.0, 2.8795, 6.047703]]}, "structure_after_relaxing_A": {"symbols": ["O", "O", "O", "O", "O", "O", "O", "O", "O", "O", "O", "O", "Sn", "Sn", "Sn", "Sn", "Sr", "Sr", "Sr", "Sr"], "cell": [[5.759, 0.0, 0.0], [0.0, 5.759, 0.0], [0.0, 0.0, 8.050695]], "positions": [[1.264978, 1.612577, 7.760455], [4.144478, 1.266923, 0.290241], [1.614522, 4.492077, 7.760455], [4.494022, 4.146423, 0.290241], [0.39745, 0.081647, 2.012674], [2.48205, 2.961147, 2.012674], [1.264978, 1.612577, 4.315588], [4.144478, 1.266923, 3.735107], [1.614522, 4.492077, 4.315588], [4.494022, 4.146423, 3.735107], [5.36155, -0.081647, 6.038022], [3.27695, 2.797853, 6.038022], [0.0, -0.0, 0.0], [2.8795, 2.8795, 0.0], [0.0, -0.0, 4.025348], [2.8795, 2.8795, 4.025348], [2.910814, -0.150139, 2.012674], [-0.031314, 2.729361, 2.012674], [2.848186, 0.150139, 6.038022], [0.031314, 3.029639, 6.038022]]}}, {"material": "PbSnO₃", "is_an_ordered_model_of_an_alloy": false, "strains_along_the_cell_vectors_in_the_plane_percent": [0.0, 0.0], "principal_strains_in_the_plane_percent": [0.0, 0.0], "strain_along_the_growth_percent": -0.24, "mean_bonds_A": {"Sn–O": 2.066}, "mean_B_O_B_angles_degrees": {"in the plane": 160.4, "across the plane": 159.3}, "electronic_permittivity_r2scan": 5.58, "share_of_exact_exchange": 0.179, "orbitals_of_the_edges_r2scan": {"valence": {"O 2p": 0.794, "Pb 6s": 0.194, "Pb 6p": 0.005}, "conduction": {"O 2s": 0.125, "O 2p": 0.263, "Sn 5s": 0.56, "Pb 6s": 0.045, "Pb 6p": 0.006}}, "gap_eV": {"r²SCAN": 2.191, "HSE06": 2.878, "dielectric-dependent hybrid": 3.022, "that hybrid with spin–orbit coupling": 3.003}, "structure_before_relaxing_A": {"symbols": ["O", "O", "O", "O", "O", "O", "O", "O", "O", "O", "O", "O", "Sn", "Sn", "Sn", "Sn", "Pb", "Pb", "Pb", "Pb"], "cell": [[5.759, 0.0, 0.0], [0.0, 5.759, 0.0], [0.0, 0.0, 8.144]], "positions": [[1.295775, 1.583725, -0.203611], [4.175275, 1.295775, 0.203611], [1.583725, 4.463225, -0.203611], [4.463225, 4.175275, 0.203611], [0.287934, 0.0, 2.036], [2.591566, 2.8795, 2.036], [1.295775, 1.583725, 4.275611], [4.175275, 1.295775, 3.868389], [1.583725, 4.463225, 4.275611], [4.463225, 4.175275, 3.868389], [-0.287934, 0.0, 6.108], [3.167434, 2.8795, 6.108], [0.0, 0.0, 0.0], [2.8795, 2.8795, 0.0], [0.0, 0.0, 4.072], [2.8795, 2.8795, 4.072], [2.8795, 0.0, 2.036], [0.0, 2.8795, 2.036], [2.8795, 0.0, 6.108], [0.0, 2.8795, 6.108]]}, "structure_after_relaxing_A": {"symbols": ["O", "O", "O", "O", "O", "O", "O", "O", "O", "O", "O", "O", "Sn", "Sn", "Sn", "Sn", "Pb", "Pb", "Pb", "Pb"], "cell": [[5.759, 0.0, 0.0], [0.0, 5.759, 0.0], [0.0, 0.0, 8.124748]], "positions": [[1.300225, 1.57681, 7.831419], [4.179725, 1.30269, 0.293329], [1.579275, 4.45631, 7.831419], [4.458775, 4.18219, 0.293329], [0.369822, 0.029134, 2.031187], [2.509678, 2.908634, 2.031187], [1.300225, 1.57681, 4.355703], [4.179725, 1.30269, 3.769045], [1.579275, 4.45631, 4.355703], [4.458775, 4.18219, 3.769045], [5.389178, -0.029134, 6.093561], [3.249322, 2.850366, 6.093561], [0.0, -0.0, 0.0], [2.8795, 2.8795, 0.0], [0.0, -0.0, 4.062374], [2.8795, 2.8795, 4.062374], [2.92934, -0.06949, 2.031187], [-0.04984, 2.81001, 2.031187], [2.82966, 0.06949, 6.093561], [0.04984, 2.94899, 6.093561]]}}], "superlattice": {"thicknesses_A": {"PbSnO₃": 22.3, "SrSnO₃": 26.2}, "atoms_held": [1, 3, 6, 8, 11, 14, 17, 20, 23, 26, 29, 31, 34, 36, 39, 42, 45, 48, 51, 53, 56, 59, 63, 66, 70, 73, 76, 79, 82, 85, 89, 92, 95, 98, 102, 105, 108, 111, 115, 118], "structure_before_relaxing_A": {"symbols": ["O", "O", "O", "O", "O", "O", "O", "O", "O", "O", "O", "O", "O", "O", "O", "O", "O", "O", "O", "O", "O", "O", "O", "O", "O", "O", "O", "O", "O", "O", "O", "O", "O", "Sn", "Sn", "Sn", "Sn", "Sn", "Sn", "Sn", "Sn", "Sn", "Sn", "Sn", "Pb", "Pb", "Pb", "Pb", "Pb", "Pb", "Pb", "Pb", "Pb", "Pb", "Pb", "O", "O", "O", "O", "O", "O", "O", "O", "O", "O", "O", "O", "O", "O", "O", "O", "O", "O", "O", "O", "O", "O", "O", "O", "O", "O", "O", "O", "O", "O", "O", "O", "O", "O", "O", "O", "O", "O", "O", "Sn", "Sn", "Sn", "Sn", "Sn", "Sn", "Sn", "Sn", "Sn", "Sn", "Sn", "Sn", "Sn", "Sr", "Sr", "Sr", "Sr", "Sr", "Sr", "Sr", "Sr", "Sr", "Sr", "Sr", "Sr", "Sr"], "cell": [[5.759, 0.0, 0.0], [0.0, 5.759, 0.0], [0.0, 0.0, 48.507816]], "positions": [[1.300225, 1.57681, 48.214487], [1.300225, 1.57681, 7.831419], [1.300225, 1.57681, 15.956167], [4.179725, 1.30269, 8.418077], [4.179725, 1.30269, 16.542825], [1.579275, 4.45631, 48.214487], [1.579275, 4.45631, 7.831419], [1.579275, 4.45631, 15.956167], [4.458775, 4.18219, 8.418077], [4.458775, 4.18219, 16.542825], [0.369822, 0.029134, 2.031187], [0.369822, 0.029134, 10.155935], [0.369822, 0.029134, 18.280683], [2.509678, 2.908634, 2.031187], [2.509678, 2.908634, 10.155935], [2.509678, 2.908634, 18.280683], [1.300225, 1.57681, 4.355703], [1.300225, 1.57681, 12.480451], [1.300225, 1.57681, 20.605199], [4.179725, 1.30269, 3.769045], [4.179725, 1.30269, 11.893793], [4.179725, 1.30269, 20.018541], [1.579275, 4.45631, 4.355703], [1.579275, 4.45631, 12.480451], [1.579275, 4.45631, 20.605199], [4.458775, 4.18219, 3.769045], [4.458775, 4.18219, 11.893793], [4.458775, 4.18219, 20.018541], [5.389178, 5.729866, 6.093561], [5.389178, 5.729866, 14.218309], [3.249322, 2.850366, 6.093561], [3.249322, 2.850366, 14.218309], [3.249322, 2.850366, 22.343057], [0.0, 0.0, 0.0], [0.0, 0.0, 8.124748], [0.0, 0.0, 16.249496], [2.8795, 2.8795, 8.124748], [2.8795, 2.8795, 16.249496], [0.0, 0.0, 4.062374], [0.0, 0.0, 12.187122], [0.0, 0.0, 20.31187], [2.8795, 2.8795, 4.062374], [2.8795, 2.8795, 12.187122], [2.8795, 2.8795, 20.31187], [2.92934, 5.68951, 2.031187], [2.92934, 5.68951, 10.155935], [2.92934, 5.68951, 18.280683], [5.70916, 2.81001, 2.031187], [5.70916, 2.81001, 10.155935], [5.70916, 2.81001, 18.280683], [2.82966, 0.06949, 6.093561], [2.82966, 0.06949, 14.218309], [0.04984, 2.94899, 6.093561], [0.04984, 2.94899, 14.218309], [0.04984, 2.94899, 22.343057], [1.264978, 1.612577, 24.06549], [1.264978, 1.612577, 32.116185], [1.264978, 1.612577, 40.16688], [4.144478, 1.266923, 24.645971], [4.144478, 1.266923, 32.696666], [4.144478, 1.266923, 40.747361], [4.144478, 1.266923, 0.290241], [1.614522, 4.492077, 24.06549], [1.614522, 4.492077, 32.116185], [1.614522, 4.492077, 40.16688], [4.494022, 4.146423, 24.645971], [4.494022, 4.146423, 32.696666], [4.494022, 4.146423, 40.747361], [4.494022, 4.146423, 0.290241], [0.39745, 0.081647, 26.368404], [0.39745, 0.081647, 34.419099], [0.39745, 0.081647, 42.469794], [2.48205, 2.961147, 26.368404], [2.48205, 2.961147, 34.419099], [2.48205, 2.961147, 42.469794], [1.264978, 1.612577, 28.671318], [1.264978, 1.612577, 36.722013], [1.264978, 1.612577, 44.772708], [4.144478, 1.266923, 28.090837], [4.144478, 1.266923, 36.141532], [4.144478, 1.266923, 44.192227], [1.614522, 4.492077, 28.671318], [1.614522, 4.492077, 36.722013], [1.614522, 4.492077, 44.772708], [4.494022, 4.146423, 28.090837], [4.494022, 4.146423, 36.141532], [4.494022, 4.146423, 44.192227], [5.36155, 5.677353, 22.343057], [5.36155, 5.677353, 30.393752], [5.36155, 5.677353, 38.444447], [5.36155, 5.677353, 46.495142], [3.27695, 2.797853, 30.393752], [3.27695, 2.797853, 38.444447], [3.27695, 2.797853, 46.495142], [0.0, 0.0, 24.35573], [0.0, 0.0, 32.406425], [0.0, 0.0, 40.45712], [2.8795, 2.8795, 24.35573], [2.8795, 2.8795, 32.406425], [2.8795, 2.8795, 40.45712], [2.8795, 2.8795, -0.0], [0.0, 0.0, 28.381078], [0.0, 0.0, 36.431773], [0.0, 0.0, 44.482468], [2.8795, 2.8795, 28.381078], [2.8795, 2.8795, 36.431773], [2.8795, 2.8795, 44.482468], [2.910814, 5.608861, 26.368404], [2.910814, 5.608861, 34.419099], [2.910814, 5.608861, 42.469794], [5.727686, 2.729361, 26.368404], [5.727686, 2.729361, 34.419099], [5.727686, 2.729361, 42.469794], [2.848186, 0.150139, 22.343057], [2.848186, 0.150139, 30.393752], [2.848186, 0.150139, 38.444447], [2.848186, 0.150139, 46.495142], [0.031314, 3.029639, 30.393752], [0.031314, 3.029639, 38.444447], [0.031314, 3.029639, 46.495142]]}, "structure_after_relaxing_A": {"symbols": ["O", "O", "O", "O", "O", "O", "O", "O", "O", "O", "O", "O", "O", "O", "O", "O", "O", "O", "O", "O", "O", "O", "O", "O", "O", "O", "O", "O", "O", "O", "O", "O", "O", "Sn", "Sn", "Sn", "Sn", "Sn", "Sn", "Sn", "Sn", "Sn", "Sn", "Sn", "Pb", "Pb", "Pb", "Pb", "Pb", "Pb", "Pb", "Pb", "Pb", "Pb", "Pb", "O", "O", "O", "O", "O", "O", "O", "O", "O", "O", "O", "O", "O", "O", "O", "O", "O", "O", "O", "O", "O", "O", "O", "O", "O", "O", "O", "O", "O", "O", "O", "O", "O", "O", "O", "O", "O", "O", "O", "Sn", "Sn", "Sn", "Sn", "Sn", "Sn", "Sn", "Sn", "Sn", "Sn", "Sn", "Sn", "Sn", "Sr", "Sr", "Sr", "Sr", "Sr", "Sr", "Sr", "Sr", "Sr", "Sr", "Sr", "Sr", "Sr"], "cell": [[5.759, 0.0, 0.0], [0.0, 5.759, 0.0], [0.0, 0.0, 48.507816]], "positions": [[1.285924, 1.589314, 48.184097], [1.300225, 1.57681, 7.831419], [1.294518, 1.581148, 15.958706], [4.179725, 1.30269, 8.418077], [4.17869, 1.30245, 16.544889], [1.593653, 4.468839, 48.183921], [1.579275, 4.45631, 7.831419], [1.578329, 4.455717, 15.955488], [4.458775, 4.18219, 8.418077], [4.464067, 4.176159, 16.543459], [0.371314, 0.025129, 2.030276], [0.369822, 0.029134, 10.155935], [0.367135, 0.027778, 18.28207], [2.508253, 2.904983, 2.030264], [2.509678, 2.908634, 10.155935], [2.505471, 2.913421, 18.28004], [1.296485, 1.579396, 4.355506], [1.300225, 1.57681, 12.480451], [1.30953, 1.568981, 20.628696], [4.172043, 1.294954, 3.765588], [4.179725, 1.30269, 11.893793], [4.149774, 1.273124, 20.059538], [1.583086, 4.458929, 4.355571], [1.579275, 4.45631, 12.480451], [1.603575, 4.478626, 20.616403], [4.466517, 4.174421, 3.765629], [4.458775, 4.18219, 11.893793], [4.461201, 4.179578, 20.016468], [5.389621, 5.729586, 6.093324], [5.389178, 5.729866, 14.218309], [3.248863, 2.849983, 6.093332], [3.249322, 2.850366, 14.218309], [3.253245, 2.816838, 22.334961], [0.01366, 0.005599, -0.0011], [0.0, 0.0, 8.124748], [-0.000792, 0.000514, 16.250462], [2.8795, 2.8795, 8.124748], [2.879219, 2.878493, 16.249464], [-0.000633, -0.000519, 4.061674], [0.0, 0.0, 12.187122], [0.008592, -0.000524, 20.314467], [2.880165, 2.878994, 4.06167], [2.8795, 2.8795, 12.187122], [2.87408, 2.886734, 20.310057], [2.92743, 5.692208, 2.020911], [2.92934, 5.68951, 10.155935], [2.926674, 5.681351, 18.296745], [5.711019, 2.812809, 2.020879], [5.70916, 2.81001, 10.155935], [5.70716, 2.812238, 18.274322], [2.829198, 0.070887, 6.094304], [2.82966, 0.06949, 14.218309], [0.050316, 2.950289, 6.094261], [0.04984, 2.94899, 14.218309], [0.055735, 2.975589, 22.347316], [1.282788, 1.599072, 24.082198], [1.264978, 1.612577, 32.116185], [1.265616, 1.612, 40.165883], [4.148201, 1.269336, 24.644374], [4.144478, 1.266923, 32.696666], [4.145242, 1.267976, 40.747017], [4.14192, 1.262476, 0.253441], [1.62765, 4.502533, 24.088394], [1.614522, 4.492077, 32.116185], [1.613843, 4.491493, 40.165871], [4.480287, 4.16376, 24.681072], [4.494022, 4.146423, 32.696666], [4.493208, 4.14748, 40.747051], [4.496719, 4.141912, 0.25325], [0.396997, 0.086186, 26.368747], [0.39745, 0.081647, 34.419099], [0.397567, 0.082016, 42.468217], [2.482023, 2.955551, 26.370133], [2.48205, 2.961147, 34.419099], [2.481893, 2.961533, 42.46823], [1.266523, 1.612213, 28.673183], [1.264978, 1.612577, 36.722013], [1.264068, 1.615027, 44.766186], [4.146538, 1.268574, 28.094601], [4.144478, 1.266923, 36.141532], [4.143264, 1.267311, 44.19207], [1.615314, 4.492405, 28.671391], [1.614522, 4.492077, 36.722013], [1.615433, 4.494535, 44.766157], [4.495409, 4.146279, 28.09308], [4.494022, 4.146423, 36.141532], [4.49522, 4.146811, 44.192134], [5.367258, 5.702351, 22.335305], [5.361324, 5.677209, 30.39432], [5.36155, 5.677353, 38.444447], [5.362545, 5.682102, 46.494334], [3.278131, 2.798879, 30.394757], [3.27695, 2.797853, 38.444447], [3.275986, 2.802516, 46.494345], [-0.00292, -0.008264, 24.354836], [0.0, 0.0, 32.406425], [-0.000105, 9.6e-05, 40.456407], [2.891159, 2.884276, 24.359066], [2.8795, 2.8795, 32.406425], [2.879562, 2.879589, 40.456406], [2.865911, 2.885112, -0.001089], [0.00049, 0.000125, 28.382052], [0.0, 0.0, 36.431773], [0.000569, 0.001485, 44.480427], [2.880744, 2.880151, 28.382761], [2.8795, 2.8795, 36.431773], [2.878916, 2.880967, 44.480452], [2.908995, 5.613119, 26.374717], [2.910814, 5.608861, 34.419099], [2.91058, 5.60879, 42.467792], [5.730048, 2.72736, 26.373206], [5.727686, 2.729361, 34.419099], [5.727886, 2.729311, 42.467808], [2.855097, 0.140245, 22.34333], [2.848561, 0.151275, 30.395171], [2.848186, 0.150139, 38.444447], [2.851913, 0.15138, 46.486082], [0.031792, 3.030476, 30.394611], [0.031314, 3.029639, 38.444447], [0.027634, 3.030902, 46.486116]]}}, "run_times": ["r²SCAN relaxation of a strained layer in the DFT code, 4 runs (20 atoms): 28 to 64 s each on 16 vCPUs (AMD EPYC).", "r²SCAN bands and permittivity of a strained layer in the DFT code, 2 runs (20 atoms): 56 to 135 s each on 16 vCPUs (AMD EPYC).", "r²SCAN, HSE06, dielectric-dependent hybrid and spin–orbit levels of a strained layer in the DFT code, 2 runs (20 atoms): 162 to 228 s each on 16 vCPUs (AMD EPYC).", "r²SCAN relaxation of the superlattice (120 atoms): 151 s on 16 vCPUs (AMD EPYC)."]}